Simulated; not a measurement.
{"formula": "Cu2MgSiSe3S", "space_group": "Cm", "property": "Raman spectrum", "method": {"name": "harmonic modes at Γ, from force constants, Born charges and Raman tensors by perturbation theory in r²SCAN, with Placzek's formula for a powder's areas at 532 nm and 300 K, off resonance", "program": "The DFT code, with our own scripts for the modes, their symmetries and their areas", "known_error": "In our tests on 40 insulators, half of 110 measured Raman lines were met within 1.4%, and nine in ten within 7%; the line of largest area was the one that is measured strongest in 8 of 10 crystals (whose spectra we took from memory), and no efficiency was set against a measured one."}, "notes": ["Strongest means of largest area. Widths aren't calculated, and a narrow line may stand taller.", "Only a few kinds of bond are examined in naming a mode's motion, so it may also stretch others.", "The remaining notes are on the crystal's structure and ground state.", "r²SCAN puts Cu's and Ag's filled d levels too high, so such a compound's gap is typically 0.6 to 1.1 eV too narrow, and can close."], "caution": "Some of these results are doubtful; see the notes after them.", "values": {"lines_allowed_by_symmetry": 21, "strongest_line_cm-1": 264, "strongest_line_percent_of_area": 36, "strongest_line_efficiency_1e-9_per_cm_per_sr": 2500, "total_efficiency_1e-9_per_cm_per_sr": 7100, "lines": [{"frequency_cm-1": 65, "symmetry": "A″", "area_percent_of_strongest": 2, "kinetic_energy_and_motion": "Se 49%, Cu 38%"}, {"frequency_cm-1": 71, "symmetry": "A′", "area_percent_of_strongest": "<1", "kinetic_energy_and_motion": "Se 42%, Cu 28%, Mg 15%"}, {"frequency_cm-1": 73, "symmetry": "A″", "area_percent_of_strongest": 3, "kinetic_energy_and_motion": "Cu 79%, Se 17%"}, {"frequency_cm-1": 103, "symmetry": "A″", "area_percent_of_strongest": 5, "kinetic_energy_and_motion": "Cu 65%, Se 28%"}, {"frequency_cm-1": 105, "symmetry": "A′", "area_percent_of_strongest": 3, "kinetic_energy_and_motion": "Cu 73%, Se 15%"}, {"frequency_cm-1": 126, "symmetry": "A′", "area_percent_of_strongest": 2, "kinetic_energy_and_motion": "Se 43%, Mg 31%"}, {"frequency_cm-1": 146, "symmetry": "A′", "area_percent_of_strongest": 2, "kinetic_energy_and_motion": "Cu 57%, Se 36%"}, {"frequency_cm-1": 170, "symmetry": "A″", "area_percent_of_strongest": 2, "kinetic_energy_and_motion": "Se 55%, Cu 40%"}, {"frequency_cm-1": 179, "symmetry": "A′", "area_percent_of_strongest": 17, "kinetic_energy_and_motion": "Se 56%, Cu 40%"}, {"frequency_cm-1": 182, "symmetry": "A″", "area_percent_of_strongest": 13, "kinetic_energy_and_motion": "Se 83%"}, {"frequency_cm-1": 190, "symmetry": "A′", "area_percent_of_strongest": 45, "kinetic_energy_and_motion": "Se 69%, Cu 22%"}, {"frequency_cm-1": 197, "symmetry": "A″", "area_percent_of_strongest": 30, "kinetic_energy_and_motion": "Se 75%, Cu 24%"}, {"frequency_cm-1": 217, "symmetry": "A′", "area_percent_of_strongest": 13, "kinetic_energy_and_motion": "Se 53%, S 23%, Mg 17%"}, {"frequency_cm-1": 264, "symmetry": "A′", "area_percent_of_strongest": 100, "kinetic_energy_and_motion": "S 38%, Se 31%"}, {"frequency_cm-1": 271, "symmetry": "A″", "area_percent_of_strongest": 4, "kinetic_energy_and_motion": "Mg 78%, Se 19%"}, {"frequency_cm-1": 271, "symmetry": "A′", "area_percent_of_strongest": 10, "kinetic_energy_and_motion": "Mg 58%, Se 30%"}, {"frequency_cm-1": 288, "symmetry": "A″", "area_percent_of_strongest": 24, "kinetic_energy_and_motion": "S 81%; stretches Cu–S"}, {"frequency_cm-1": 324, "symmetry": "A′", "area_percent_of_strongest": "<1", "kinetic_energy_and_motion": "Mg 46%, S 46%"}, {"frequency_cm-1": 394, "symmetry": "A″", "area_percent_of_strongest": "<1", "kinetic_energy_and_motion": "Si 83%, Se 15%"}, {"frequency_cm-1": 404, "symmetry": "A′", "area_percent_of_strongest": "<1", "kinetic_energy_and_motion": "Si 80%"}, {"frequency_cm-1": 462, "symmetry": "A′", "area_percent_of_strongest": 3, "kinetic_energy_and_motion": "Si 61%, S 37%; stretches Si–S"}], "optical_modes_by_where_symmetry_allows_them": {"Raman and infrared": "12A′ + 9A″"}, "mean_electronic_permittivity": 6.88}, "structure": {"cell": {"a": 7.922, "b": 7.937, "c": 6.629, "beta": 126.18}, "sites": [["Cu", "4b", 0, 0.2359, 0], ["Mg", "2a", 0.4812, 0, 0.4739], ["Si", "2a", 0.9988, 0, 0.4828], ["Se", "2a", 0.6395, 0, 0.2252], ["Se", "4b", 0.1235, 0.2298, 0.7423], ["S", "2a", 0.0955, 0, 0.2384]], "relaxed_in": "r²SCAN", "starting_structure": "a calculated one from the Open Quantum Materials Database"}, "ground_state": {"method": "r²SCAN", "program": "dft", "energy_above_hull_meV_per_atom": 20, "magnetic_order": "none"}, "notes_on_the_results": {"notes": ["In the vibration at 264 cm⁻¹, with the largest move of an atom taken as 0.1 Å, the first-order changes of length include +0.02 Å for Si–S (2.16 Å long), −0.07 Å for Cu–S (2.27 Å long), +0.04 to +0.06 Å for Si–Se (2.29 to 2.30 Å long), −0.02 to 0.00 Å for Cu–Se (2.42 to 2.43 Å long) and −0.04 to +0.07 Å for Mg–Se (2.58 to 2.59 Å long).", "For the three strongest lines, the sites with at least 15% of the kinetic energy are: S (38%) and Se2 (28%) in the A′ line at 264 cm⁻¹; Se2 (51%), Cu (22%) and Se1 (18%) in the A′ line at 190 cm⁻¹; Se1 (38%), Se2 (37%) and Cu (24%) in the A″ line at 197 cm⁻¹. An element's sites are numbered in the structure's order.", "With a least direct gap of only 1.46 eV in r²SCAN, the Raman strengths are rough, and in our test a gap of 1.2 eV gave ZnO the wrong strongest line. They grow fast as a gap narrows, so any error in the gap shows in them, and a laser of 2.33 eV that is near the real gap, or above it, gives other strengths, by resonance.", "Polar modes are given at their transverse frequencies, with only the Raman area that is scattered within about 15 cm⁻¹ of those. Their longitudinal and oblique waves scatter at other frequencies, up to 487 cm⁻¹, and are left out of the lines, the total and the shares.", "A separate calculation of its harmonic spectrum, by frozen waves, found no imaginary mode at its own wavevectors."]}, "run_times": {"this_property": ["r²SCAN DFPT Γ-point phonons, permittivity and Born charges with their ground state (8 atoms, 128 k-points, further k-points of its own for the field's response): 67 s on 16 vCPUs (AMD EPYC).", "r²SCAN DFPT Raman tensors and χ⁽²⁾ with their ground state (8 atoms, 4×4×4 k-mesh, 448-point k-mesh for the density and further k-points of its own for the field's response): 6.5 min on 16 vCPUs (AMD EPYC).", "Together these used 2.0 vCPU-hours."]}}